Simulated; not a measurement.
{"series": "the passivants of one O vacancy (at O201, a vacancy of O) in a stack of amorphous HfO₂ on amorphous Al₂O₃, by the passivant", "what_changes": "the passivant", "about": "These values are gathered from the members' own records, and the series may have further members that aren't given here. A pair of members is compared in the methods that have both. The methods disagree on it if two put it in opposite orders, each by more than any stated margin, and it's otherwise too close to tell if one is within that margin. Signs are counted likewise. A percentage is null where the mean size is within the margin. Agreement between methods doesn't show that they're right.", "quantities": [{"quantity": "the binding energy against the free atoms or radicals, in eV, with the Fermi level at mid-gap in amorphous HfO₂", "methods_and_checks": ["Plane-wave PAW DFT, with waves that fade out about a cutoff of 510 eV and end at 561, the one k-point (¼, ¼, ¼) and 0.01 eV of Gaussian smearing. The meta-GGA r²SCAN and the screened hybrid HSE06 each relaxed all the atoms, at a fixed lattice. The learned potential PET-MAD proposed the forms. Each defect is in its lowest held charge, and a group such as OH is whole unless a note says otherwise. A layer's band edges are calculated apart, in the same functional on a k-mesh, and lined up by the potential at its inner atoms. They are the bulk material's, and lack a thin layer's confinement, though a monolayer's are those of the lone sheet. A crystal's have r²SCAN's shift from spin–orbit coupling, which nothing else has, and a glass's lie in the tails of its bands. Against 10 measured activation energies of H₂'s reaction with dangling bonds and of the H's loss, with zero-point terms, HSE06 was 0.35 eV off on average (16% of their size). That missed our marks, but beat predicting no change between like cases. The others' mean misses were: HISS 0.36 eV (17%), r²SCAN 0.39 eV (18%). At the Si and Ge of a channel, its barriers counted from H₂ in the gas were on average 0.33 eV too low (21%), and its energies to free an H atom 0.48 eV too high (18%). Some of the measured barriers count from H₂ dissolved in the oxide, which could move that first error by 0.1 eV (6%) either way. Those are all in Si, SiGe, SiC or SiO₂, and no other material's, passivant's or step's energy was checked. r²SCAN's anharmonic X–H stretches were on average 2.6% from 12 measured ones, some of them on free surfaces. That failed our check, as it did no better between like cases than predicting no change. Against 10 measured levels of dangling bonds at Si and SiC under SiO₂, HSE06 was 0.58 eV off on average (28% of the gap). That failed our check, as it did no better between like cases than predicting no change. On Si its +1/0 levels were on average 0.31 eV too low (28%), and its 0/−1 levels 0.13 eV too high (12%). On SiC those of a C adatom over a second-layer C, which may not be the measured centre, were 2.01 eV too high (62%). Against 46 measured levels of main-group defects in bulk crystals, placed in the middle of such stacks' channels, HSE06 gave a value for 43, and was 0.13 eV off on average (7% of the gap). That missed our marks, but beat predicting no change between like cases. Against 24 measured levels of transition metals placed likewise, HSE06 was 0.18 eV off on average (13% of the gap). That passed our check. Against 9 measured levels in insulators, which are less surely assigned, HSE06 gave a value for 7, and was 0.54 eV off on average (8% of the insulator's calculated gap), mostly too low. That missed our marks, but beat predicting no change between like cases. Against 36 measured valence offsets at insulators, HSE06 was 0.73 eV off on average (36% of their size), mostly too low. That missed our marks, but beat predicting no change between like cases. HSE06's isotropic hyperfine couplings were a median of 22% from 9 measured ones. That missed our marks, but beat predicting no change between like cases. For amorphous HfO₂ on amorphous Al₂O₃, the HSE06 barrier for electrons from amorphous HfO₂ into amorphous Al₂O₃, as a mean over its interfaces, is 0.35 eV (126%) under the difference of their measured barriers on Si, and has the opposite sign, so which side's band edge is the higher is probably wrong here."], "members": [{"member": "F", "note": "At mid-gap HSE06 has the charge +2 when bare, and +1 with the passivant. Bare: In charge +2 the atoms ended in different forms in HSE06 and r²SCAN, so part of their difference is one of structure.", "HSE06": 6.19, "HISS": 6.19, "r²SCAN": 6.76}, {"member": "H", "note": "At mid-gap HSE06 has the charge +2 when bare, and +1 with the passivant. In HSE06's charge +3 the passivant has left the vacancy's neighbours, and bonds only to O245. The vacancy has itself moved or spread, so that charge's energies and levels include a rearrangement, which the bare defect's may lack. In HSE06's charge +2 the passivant has left the vacancy's neighbours, and bonds only to O245. The vacancy has itself moved or spread, so that charge's energies and levels include a rearrangement, which the bare defect's may lack. Bare: In charge +2 the atoms ended in different forms in HSE06 and r²SCAN, so part of their difference is one of structure. With the passivant: In r²SCAN charge +3 lies 1.08 eV lower, by its relaxation alone, once the defect has moved to a site nearby, which isn't counted here. With the passivant: In HSE06 these atoms have left their sites in the clean stack, by up to 1.5 Å: in charge +3 and +2, O245. The energies and levels of such a charge include that rearrangement. With the passivant: In charge +2 and −1 the atoms ended in different forms in HSE06 and r²SCAN, so part of their difference is one of structure. With the passivant: In HSE06's charge −1 the stack has rebonded well beyond the defect, and an atom over 5 Å away has moved by over 1 Å. Its energy and levels include that rearrangement.", "HSE06": 2.7, "HISS": 2.56, "r²SCAN": 3.1}], "agreement": {"margin": 0.05, "all methods": {"on_each_member's_sign": {"agree": 2, "disagree": 0}, "on_each_pair's_order": {"agree": 1, "disagree": 0}}, "HISS against HSE06": {"on_each_member's_sign": {"agree": 2, "disagree": 0}, "on_each_pair's_order": {"agree": 1, "disagree": 0}, "mean_difference": -0.07, "mean_absolute_difference_as_percent_of_the_mean_size": 1.6, "mean_absolute_difference_in_changes_between_members_as_percent_of_their_mean_size": 4.0}, "r²SCAN against HSE06": {"on_each_member's_sign": {"agree": 2, "disagree": 0}, "on_each_pair's_order": {"agree": 1, "disagree": 0}, "mean_difference": 0.485, "mean_absolute_difference_as_percent_of_the_mean_size": 10.9, "mean_absolute_difference_in_changes_between_members_as_percent_of_their_mean_size": 4.9}}}, {"quantity": "the energy that passivation takes up, in eV, with atoms exchanged with their elements and the Fermi level at mid-gap in amorphous HfO₂", "methods_and_checks": ["Plane-wave PAW DFT, with waves that fade out about a cutoff of 510 eV and end at 561, the one k-point (¼, ¼, ¼) and 0.01 eV of Gaussian smearing. The meta-GGA r²SCAN and the screened hybrid HSE06 each relaxed all the atoms, at a fixed lattice. The learned potential PET-MAD proposed the forms. Each defect is in its lowest held charge, and a group such as OH is whole unless a note says otherwise. A layer's band edges are calculated apart, in the same functional on a k-mesh, and lined up by the potential at its inner atoms. They are the bulk material's, and lack a thin layer's confinement, though a monolayer's are those of the lone sheet. A crystal's have r²SCAN's shift from spin–orbit coupling, which nothing else has, and a glass's lie in the tails of its bands. Against 10 measured activation energies of H₂'s reaction with dangling bonds and of the H's loss, with zero-point terms, HSE06 was 0.35 eV off on average (16% of their size). That missed our marks, but beat predicting no change between like cases. The others' mean misses were: HISS 0.36 eV (17%), r²SCAN 0.39 eV (18%). At the Si and Ge of a channel, its barriers counted from H₂ in the gas were on average 0.33 eV too low (21%), and its energies to free an H atom 0.48 eV too high (18%). Some of the measured barriers count from H₂ dissolved in the oxide, which could move that first error by 0.1 eV (6%) either way. Those are all in Si, SiGe, SiC or SiO₂, and no other material's, passivant's or step's energy was checked. r²SCAN's anharmonic X–H stretches were on average 2.6% from 12 measured ones, some of them on free surfaces. That failed our check, as it did no better between like cases than predicting no change. Against 10 measured levels of dangling bonds at Si and SiC under SiO₂, HSE06 was 0.58 eV off on average (28% of the gap). That failed our check, as it did no better between like cases than predicting no change. On Si its +1/0 levels were on average 0.31 eV too low (28%), and its 0/−1 levels 0.13 eV too high (12%). On SiC those of a C adatom over a second-layer C, which may not be the measured centre, were 2.01 eV too high (62%). Against 46 measured levels of main-group defects in bulk crystals, placed in the middle of such stacks' channels, HSE06 gave a value for 43, and was 0.13 eV off on average (7% of the gap). That missed our marks, but beat predicting no change between like cases. Against 24 measured levels of transition metals placed likewise, HSE06 was 0.18 eV off on average (13% of the gap). That passed our check. Against 9 measured levels in insulators, which are less surely assigned, HSE06 gave a value for 7, and was 0.54 eV off on average (8% of the insulator's calculated gap), mostly too low. That missed our marks, but beat predicting no change between like cases. Against 36 measured valence offsets at insulators, HSE06 was 0.73 eV off on average (36% of their size), mostly too low. That missed our marks, but beat predicting no change between like cases. HSE06's isotropic hyperfine couplings were a median of 22% from 9 measured ones. That missed our marks, but beat predicting no change between like cases. For amorphous HfO₂ on amorphous Al₂O₃, the HSE06 barrier for electrons from amorphous HfO₂ into amorphous Al₂O₃, as a mean over its interfaces, is 0.35 eV (126%) under the difference of their measured barriers on Si, and has the opposite sign, so which side's band edge is the higher is probably wrong here."], "members": [{"member": "F", "note": "At mid-gap HSE06 has the charge +2 when bare, and +1 with the passivant. Bare: In charge +2 the atoms ended in different forms in HSE06 and r²SCAN, so part of their difference is one of structure.", "HSE06": -5.41, "HISS": -5.54, "r²SCAN": -5.9}, {"member": "H", "note": "At mid-gap HSE06 has the charge +2 when bare, and +1 with the passivant. In HSE06's charge +3 the passivant has left the vacancy's neighbours, and bonds only to O245. The vacancy has itself moved or spread, so that charge's energies and levels include a rearrangement, which the bare defect's may lack. In HSE06's charge +2 the passivant has left the vacancy's neighbours, and bonds only to O245. The vacancy has itself moved or spread, so that charge's energies and levels include a rearrangement, which the bare defect's may lack. Bare: In charge +2 the atoms ended in different forms in HSE06 and r²SCAN, so part of their difference is one of structure. With the passivant: In r²SCAN charge +3 lies 1.08 eV lower, by its relaxation alone, once the defect has moved to a site nearby, which isn't counted here. With the passivant: In HSE06 these atoms have left their sites in the clean stack, by up to 1.5 Å: in charge +3 and +2, O245. The energies and levels of such a charge include that rearrangement. With the passivant: In charge +2 and −1 the atoms ended in different forms in HSE06 and r²SCAN, so part of their difference is one of structure. With the passivant: In HSE06's charge −1 the stack has rebonded well beyond the defect, and an atom over 5 Å away has moved by over 1 Å. Its energy and levels include that rearrangement.", "HISS": -0.3, "r²SCAN": -0.76}]}]}